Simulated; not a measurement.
{"formula": "Sr2CaBiO6", "space_group": "R-3", "property": "magnetic ground state among collinear orders", "method": {"name": "r²SCAN", "program": "dft", "known_error": "On oxides and halides that come out as metals without a U in our tests, it told rightly whether a magnet has a net moment or is an antiferromagnet in 25 of 44, and gave moments to 32 of 38 that have no magnetic order. Its competing phases and elements may have used any of our builds. Put on one zero, their energies agreed within 0.13 meV per atom in nine of ten, but about one magnetic run in fifty ended in another state."}, "notes": ["The moments are spins alone, and a site's is that within a sphere whose radius is about 0.4 of its atom's shortest bond.", "The values with spin–orbit coupling rest on a further run, with no atom moved and the spins started along c. All the others leave it out.", "r²SCAN can give a metal moments that are too large, or that the real one lacks, and can choose the wrong order."], "caution": "Some of these results are doubtful; see the notes after them.", "structure": {"cell": {"a": 6.057, "c": 14.346}, "sites": [["Sr", "6c", 0, 0, 0.2582], ["Ca", "3a", 0, 0, 0], ["Bi", "3b", 0, 0, 0.5], ["O", "18f", 0.0235, 0.4238, 0.2499]], "relaxed_in": "r²SCAN", "starting_structure": "a calculated one from the Open Quantum Materials Database"}, "values": {"magnetic_order": "ferromagnetic", "kind_of_order_is_decided_in_this_method": true, "net_moment_μB_per_formula_unit": 1.0, "magnetisation_T": 0.077, "site_moments_μB": {"O": 0.16}, "spin_polarisation_at_fermi_level_percent": -100, "whole_band_gap_of_the_insulating_spin_eV": 3.26, "with_spin_orbit": {"sizes_of_spin_moments_μB": {"O": 0.16}, "net_spin_moment_μB_per_formula_unit": 1.0}, "without_it_on_the_same_k_points": {"sizes_of_spin_moments_μB": {"O": 0.16}, "net_spin_moment_μB_per_formula_unit": 1.0}, "list_of_orders": [{"order": "parallel spins", "energy_meV_per_magnetic_atom": 0}, {"order": "no moments", "energy_meV_per_magnetic_atom": 9.6}]}, "ground_state": {"method": "r²SCAN", "program": "dft", "energy_above_hull_meV_per_atom": 98}, "notes_on_the_results": {"notes": ["By their coarse meshes of k-points, the list's energies can be several meV off.", "The polarisation is averaged over about 0.1 eV, and is negative since it favours the minority spin.", "This is the lowest state found from eight collinear starts. The list's distances and energies, per O, are from rougher runs with fewer k-points, on the structure relaxed from parallel spins. With the full k-points, and relaxed only where that promised a gain, the best other state lies 9.7 meV per O higher.", "It is a half-metal, with its gap in the majority spin. The crystal's carriers and moments are those of holes in its anions' p bands. A functional without exact exchange spreads such holes too far, and so can a hybrid on the same symmetric structure. A real crystal would probably trap them, on single anions or in bonds between two, and not be a magnetic metal."]}}